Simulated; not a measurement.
{"formula": "NdBr2Cl", "space_group": "Cmcm", "property": "effective masses", "method": {"name": "r²SCAN+rVV10 without spin–orbit coupling or phonons, as the bare bands' conductivity masses, averaged over each edge's carriers at 300 K", "program": "Our DFT code and BoltzTraP2 26.3.1", "known_error": "We have no test with 4f electrons in the core, and in our tests against HSE06 with spin–orbit coupling, r²SCAN's mean masses were 8% off for the electrons of 12 semiconductors and 13% off for the holes of nine, which were mostly too light."}, "notes": ["The layers lie in the ac plane.", "A carrier's mass is the harmonic mean over directions.", "The distance to the next band is the least at one k-point, among the states within 0.1 eV of the edge.", "Real 4f levels, which are left out, can lie within the gap, and then take the place of a band edge.", "Coordinates of k are in the reciprocal axes of the conventional cell.", "The remaining notes are on the crystal's structure and ground state.", "Nd is calculated as trivalent, with its 4f electrons held in the core, so their moment and levels are left out. Its PAW file is pslibrary's, regenerated with an added f projector that was set by agreement with VASP.", "The gap in r²SCAN+rVV10 is usually too narrow, but the 4f levels that are left out, above all Pr's and Tb's, can really lie inside a wide gap, and make the real one narrower still."], "values": {"electron_mass_mₑ": 1.2, "electron_masses_by_direction_mₑ": {"along b": 1.1, "along a": 1.2, "along c": 1.5}, "electron_mass_within_layers_mₑ": 1.4, "electron_density_of_states_mass_mₑ": 1.3, "effective_density_of_conduction_states_at_300_K_per_cm3": 3.6e+19, "conduction_bottom_at": "zone-boundary point k = (0, 1, 0)", "distance_to_the_next_conduction_band_eV": 0.2, "hole_mass_mₑ": 1.3, "hole_masses_by_direction_mₑ": {"along c": 0.54, "along b": 3.5, "along a": 4.0}, "hole_mass_within_layers_mₑ": 0.96, "hole_density_of_states_mass_mₑ": 2.0, "effective_density_of_valence_states_at_300_K_per_cm3": 6.9e+19, "valence_top_at": "Γ", "distance_to_the_next_valence_band_eV": 0.12}, "structure": {"cell": {"a": 4.051, "b": 12.459, "c": 9.098}, "sites": [["Nd", "4c", 0, 0.2412, 0.25], ["Br", "8f", 0, 0.1406, 0.5639], ["Cl", "4c", 0, 0.5908, 0.25]], "relaxed_in": "r²SCAN+rVV10", "starting_structure": "a calculated one from the Open Quantum Materials Database"}, "ground_state": {"method": "r²SCAN+rVV10", "program": "our DFT code", "energy_above_hull_meV_per_atom": 14, "magnetic_order_without_4f_moments": "none"}, "notes_on_the_results": {"notes": ["The remaining notes are on the crystal's structure and ground state.", "Another structure of this formula, one from the Materials Project in space group Pm, lies 9 meV per atom below the crystal."]}, "run_times": {"this_property": ["Our DFT code, r²SCAN+rVV10 single point with band energies, 2 runs (8 atoms, 40 k-points): 16 s (bands at 52 k-points) and 17 s (bands at 23 k-points) on 4 vCPUs (Intel Xeon).", "Our DFT code, r²SCAN+rVV10 single point with band energies, 4 runs (8 atoms, 40 k-points): from 4 s (bands at 203 k-points) to 13 s (bands at 320 k-points) on 16 vCPUs, summing to 27 s.", "BoltzTraP2, band interpolation and Boltzmann transport (8 atoms, 5 bands, 494 irreducible k-points): 17 s on 4 vCPUs (AMD EPYC).", "Together these used 11 vCPU-minutes."]}}